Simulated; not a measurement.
{"formula": "TiPtAuZn", "space_group": "F-43m", "property": "orbital make-up of the electronic states", "method": {"name": "r²SCAN, with Löwdin's projections of the states", "program": "our DFT code", "known_error": "In our tests on 61 crystals, our DFT code and VASP agreed within 0.05 eV on a centre and 1 point on a share nine times in ten, but another choice of orbitals often changes a share by 10 to 60% of itself, and typically moves a centre by 0.1 eV, or by 0.3 for an early metal's d and 0.7 for a metal's p."}, "notes": ["Our DFT code projects the states on free atoms' orbitals, made orthogonal by Löwdin's method, and our own script averages over energy, so counts and shares are approximate.", "A shell's centre is the mean energy of the middle 80% of its filled states, over all its element's atoms, and its marks are the means around their 10% and 90% points. Its count includes its share of the bonds, so a formally empty shell has one too.", "In our tests against measurement (in arXiv:1505.05245 and arXiv:2007.11150), r²SCAN put the d states of Zn and Cd 1.6 to 3.2 eV too high.", "Energies are from the Fermi level, and states are counted down to −12 eV, or −17 for Ti 3d and Zn 3d. A shell may have gaps between its marks, so its centre is a mean and needn't be a level. Weight in a distant band can pull a mark far out, and the centre too.", "Densities of states are of both spins, and are converged to about 5%, except beside narrow peaks and in dips. Those at the Fermi level are averaged over about 0.1 eV, so beside a steep edge they take in its tail.", "The rest of the states lies in shells that aren't named, such as most elements' outer s, or in no orbital, as between the atoms. Most metals' empty p shells aren't projected on, so their neighbours' counts and shares take in part of that weight.", "These states are calculated without spin–orbit coupling, which would split Au 5d and Pt 5d."], "values": {"filled_shells": {"Ti 3d": {"electrons_per_atom": 2.9, "centre_eV": -2.5, "lower_mark_eV": -6.1, "upper_mark_eV": -0.2}, "Pt 5d": {"electrons_per_atom": 9.1, "centre_eV": -3.68, "lower_mark_eV": -5.9, "upper_mark_eV": -2.1}, "Au 5d": {"electrons_per_atom": 9.6, "centre_eV": -5.42, "lower_mark_eV": -6.9, "upper_mark_eV": -3.4}, "Zn 3d": {"electrons_per_atom": 10.0, "centre_eV": -7.66, "lower_mark_eV": -7.9, "upper_mark_eV": -6.6}}, "states_at_the_fermi_level_per_eV_per_atom": 0.66, "mean_states_per_eV_per_atom_in_ranges_from_the_fermi_level": {"−1.5 to 0 eV": 0.52, "−0.3 to 0 eV": 0.58, "0 to 0.3 eV": 0.76, "0 to 1.5 eV": 1.0}, "shares_at_the_fermi_level_percent": {"Ti 3d": 60, "Pt 5d": 13, "Au 5d": 6, "the rest": 21}, "states_at_the_fermi_level_per_eV_per_atom_of_its_element": {"Ti 3d": 1.58, "Pt 5d": 0.33, "Au 5d": 0.17, "Zn 3d": 0.007}}, "structure": {"cell": {"a": 6.292}, "sites": [["Ti", "4a", 0, 0, 0], ["Pt", "4c", 0.25, 0.25, 0.25], ["Au", "4d", 0.75, 0.75, 0.75], ["Zn", "4b", 0.5, 0.5, 0.5]], "relaxed_in": "r²SCAN", "starting_structure": "a calculated one from the Open Quantum Materials Database"}, "ground_state": {"method": "r²SCAN", "program": "our DFT code", "energy_above_hull_meV_per_atom": 78, "magnetic_order": "none"}, "notes_on_the_results": {"notes": ["Within 1.5 eV of the Fermi level the density of states, per eV and atom and averaged over about 0.1 eV, is highest (2.12) at +1.15 eV. It stays above half of that from +0.93 to +1.48 eV. Within 1.5 eV of the Fermi level it is lowest (0.24) at the lower end of that range."]}, "run_times": {"this_property": ["Our DFT code, r²SCAN single point with density of states (4 atoms, 10×10×10 k-mesh, 18×18×18 k-mesh for the density of states): 22 s on 4 vCPUs (Intel Xeon)."]}}